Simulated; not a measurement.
{"formula": "Rh3Bi2S2", "space_group": "R-3m", "property": "orbital make-up of the electronic states", "method": {"name": "r²SCAN, with Löwdin's projections of the states", "program": "our DFT code", "known_error": "In our tests on 61 crystals, our DFT code and VASP agreed within 0.05 eV on a centre and 1 point on a share nine times in ten, but another choice of orbitals often changes a share by 10 to 60% of itself, and typically moves a centre by 0.1 eV, or by 0.3 for an early metal's d and 0.7 for a metal's p."}, "notes": ["Our DFT code projects the states on free atoms' orbitals, made orthogonal by Löwdin's method, and our own script averages over energy, so counts and shares are approximate.", "A shell's centre is the mean energy of the middle 80% of its filled states, over all its element's atoms, and its marks are the means around their 10% and 90% points. Its count includes its share of the bonds, so a formally empty shell has one too.", "Energies are from the Fermi level, and states are counted down to −12 eV, or −17 for Bi 6s, Bi 6p and S 3p. A shell may have gaps between its marks, so its centre is a mean and needn't be a level. Weight in a distant band can pull a mark far out, and the centre too.", "Densities of states are of both spins, and are converged to about 5%, except beside narrow peaks and in dips. Those at the Fermi level are averaged over about 0.1 eV, so beside a steep edge they take in its tail.", "The rest of the states lies in shells that aren't named, such as most elements' outer s, or in no orbital, as between the atoms. Most metals' empty p shells aren't projected on, so their neighbours' counts and shares take in part of that weight.", "These states are calculated without spin–orbit coupling, which would split Bi 6p."], "caution": "The crystal's structure or ground state is in some doubt; see the notes after the results.", "structure": {"cell": {"a": 5.904, "c": 13.429}, "sites": [["Rh", "9d", 0.5, 0, 0.5], ["Bi", "3a", 0, 0, 0], ["Bi", "3b", 0, 0, 0.5], ["S", "6c", 0, 0, 0.2834]], "relaxed_in": "r²SCAN", "starting_structure": "a calculated one from the Alexandria database"}, "values": {"filled_shells": {"Rh 4d": {"electrons_per_atom": 8.3, "centre_eV": -2.74, "lower_mark_eV": -5.4, "upper_mark_eV": -1.0}, "Bi 6s": {"electrons_per_atom": 1.8, "centre_eV": -11.34, "lower_mark_eV": -12.1, "upper_mark_eV": -4.9}, "Bi 6p": {"electrons_per_atom": 2.8, "centre_eV": -3.98, "lower_mark_eV": -6.6, "upper_mark_eV": -1.3}, "S 3p": {"electrons_per_atom": 4.4, "centre_eV": -4.56, "lower_mark_eV": -6.6, "upper_mark_eV": -1.3}}, "states_at_the_fermi_level_per_eV_per_atom": 0.47, "mean_states_per_eV_per_atom_in_ranges_from_the_fermi_level": {"−1.5 to 0 eV": 0.71, "−0.3 to 0 eV": 0.57, "0 to 0.3 eV": 0.41, "0 to 1.5 eV": 0.49}, "shares_at_the_fermi_level_percent": {"Rh 4d": 66, "Bi 6p": 12, "S 3p": 12, "Bi 6s": 4, "the rest": 6}, "states_at_the_fermi_level_per_eV_per_atom_of_its_element": {"Rh 4d": 0.71, "Bi 6s": 0.071, "Bi 6p": 0.2, "S 3p": 0.2}}, "ground_state": {"method": "r²SCAN", "program": "our DFT code", "energy_above_hull_meV_per_atom": 56, "magnetic_order": "antiferromagnetic", "kind_of_order_is_decided_in_this_method": false}, "notes_on_the_results": {"notes": ["Within 1.5 eV of the Fermi level the density of states, per eV and atom and averaged over about 0.1 eV, is highest (1.93) at the lower end of that range. Within 1.5 eV of the Fermi level it is lowest (0.30) at +0.45 eV.", "The remaining notes are on the crystal's structure and ground state.", "Another structure of this formula, one from the Materials Project in space group C2/m, lies 45 meV per atom below the crystal.", "The magnetic order is undecided, since the lowest states are too close to rank with confidence. DFT often gives a metal weak moments that the real one lacks, so this one's may not be real."]}, "run_times": {"this_property": ["Our DFT code, r²SCAN single point with density of states (14 atoms, 7×7×7 k-mesh, 13×13×13 k-mesh for the density of states, spin-polarised): 62 s on 16 vCPUs (AMD EPYC)."]}}